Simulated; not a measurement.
{"formula": "CrMn6SnN2", "space_group": "P4/mmm", "property": "Bader charges", "method": {"name": "r²SCAN, with Bader's analysis of the density", "program": "our DFT code", "known_error": "In our tests on over 100 crystals, our DFT code's and VASP's mean charges of an element differed by 0.01 e in the median, and by about 0.3 e at most, in perchlorates, where our DFT code's match a calculation with all the electrons."}, "notes": ["Sites are numbered by element in the order of the structure's list, and are given only where an element's atoms differ by 0.05 e or more.", "A Bader charge is not an oxidation state: in a salt it's usually smaller, and in an alloy it also counts how the atoms share the space.", "Our own script averages the atoms' charges, and gives any maximum of the density on a bond between two like atoms of a non-metal or metalloid to those atoms.", "Electrons between the atoms, as in an electride, count as an atom's unless the density has a maximum there.", "The values leave out spin–orbit coupling.", "The remaining notes are on the crystal's structure and ground state.", "r²SCAN can give a metal moments that are too large, or that the real one lacks, and can choose the wrong order.", "r²SCAN's large moments on Mn made several metals' volumes over 5% too large in our tests."], "caution": "The crystal's structure or ground state is in some doubt; see the notes after the results.", "values": {"mean_charges_e": {"Cr": 0.61, "Mn": 0.56, "Sn": -0.67, "N": -1.67}, "charges_of_unlike_sites_e": {"Mn1": 0.8, "Mn2": -0.03, "Mn3": 0.65}, "mean_basin_volumes_Å3": {"Cr": 12.6, "Mn": 12.6, "Sn": 23.0, "N": 10.1}}, "structure": {"cell": {"a": 4.074, "c": 7.934}, "sites": [["Cr", "1a", 0, 0, 0], ["Mn", "1b", 0, 0, 0.5], ["Mn", "1c", 0.5, 0.5, 0], ["Mn", "4i", 0, 0.5, 0.243], ["Sn", "1d", 0.5, 0.5, 0.5], ["N", "2g", 0, 0, 0.2498]], "relaxed_in": "r²SCAN", "starting_structure": "a calculated one, made by putting other elements into a structure from the Materials Project or the Crystallography Open Database and relaxing it with the learned potential PET-OMat"}, "ground_state": {"method": "r²SCAN", "program": "our DFT code", "energy_above_hull_meV_per_atom": 37, "magnetic_order": "ferrimagnetic"}, "notes_on_the_results": {"notes": ["The remaining notes are on the crystal's structure and ground state.", "In its magnetic order, a distortion strains the crystal by up to 1.4% and shifts atoms by up to 0.06 Å, which is averaged out in the structure that is given."]}, "run_times": {"this_property": ["Our DFT code, r²SCAN single point with Bader charges (10 atoms, 648 k-points, spin-polarised): 42 s on 16 vCPUs (AMD EPYC)."]}}